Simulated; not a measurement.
{"step": "cyclo[CH2CHCHCHCHCH]* → C6H6* + H*", "abbreviations": {"C6H6": "benzene, C6H6"}, "face": "W(110)", "about": "Part of a network of reactions for the thermal atomic layer deposition of W on itself. The slab was cut from the crystal at rev-vdW-DF2's lattice (a = 3.172 Å), and is 6.7 Å thick, with its lowest 50% of atoms held. In rev-vdW-DF2's tests of this slab with Cl, CO and an adatom, a finer k-mesh than the energies' moved an energy of adsorption by up to 0.04 eV (2.1%), a wider cell (where the site was the same) by 0.010 eV (0.5%), and more held layers by 0.02 eV (0.8%), where the percentages are of those energies' mean size.", "method": "Plane-wave PAW DFT in our DFT code. rev-vdW-DF2 made the structures and vibrations, from starts that learned potentials proposed, and r²SCAN+rVV10, optB88-vdW and RPBE are single points on those structures. optB88-vdW is close kin to rev-vdW-DF2, so their agreement shows little, and RPBE has no dispersion, so it binds large fragments too weakly. A star marks what is adsorbed. Each fragment is alone in its cell on a clean face, where a film that grows is crowded and rough. Energies are electronic, with no zero-point energy unless they say so. The slab is W64, with its lowest 32 atoms held, in a cell of 1.14 nm² by 22.5 Å, with a dipole correction. Its k-mesh is 3×3 for structures and 3×3 for energies, which are extrapolated from a Gaussian smearing of 0.2 eV. Each energy had a search for lower electronic states. rev-vdW-DF2's also tested for a magnet, and the other methods have spin only where it found one. Wavenumbers are with the slab held still, so by the reduced mass the stretch of a bond to one of its atoms is too low, by up to about half where that atom is much the lighter. Reactants and products are each at their lowest found, and apart, from runs that aren't among those timed here. Atoms count as bonded within 1.22 times the sum of their covalent radii plus 0.1 Å, and hollows of different stacking aren't told apart.", "search": "The learned potential PET-MAD began 18 scans and 40 guesses with the bonds half made, and refined the lowest, which it also tried at 24 other places. Another learned potential climbed from 32 copies of the lowest tops. DFT tried 2 of the lowest paths, and a lower one may exist. Moves between sites and conformers are taken to be faster than the step. One calculator jumped between all these structures, which is the likely cause of any warning on its trajectory's energy.", "known_errors": ["Against 15 barriers of small molecules on Ru, Rh, Ir and NiAl, derived from measurements (three are those of functionals that match molecular beams, one of them RPBE), the mean absolute error was 0.41 eV (46% of the mean size) in rev-vdW-DF2, 0.50 (55%) in r²SCAN+rVV10, 0.35 (39%) in optB88-vdW and 0.16 (18%) in RPBE. On average rev-vdW-DF2 put the 7 from the gas 0.56 eV (77%) too low, the 5 splittings on the surface 0.29 eV (31%) too low and the 3 recombinations 0.28 eV (22%) too high. In rev-vdW-DF2, 29 differences between them of over 0.2 eV (0.87 on average) were 58% off, and 86% had the right sign. So rev-vdW-DF2 missed our pass mark (0.2 eV and 25%, with differences under 50% off and 85% right in sign). RPBE met it. Trends between faces are barely tested. No measured case had a halogen, a precursor or a large ligand, or was on Mo or a silicide.", "A random 162 steps were searched again on PET-MAD alone, about three times as hard and from another seed. In rev-vdW-DF2 its top was over 0.1 eV lower (about 14% of a typical barrier) in 24, and that much higher in 11. Only 10 of the lower ones were converged saddles that lead to the products, and those were at most 0.5 eV lower.", "As a test of the program alone, VASP made r²SCAN+rVV10 single points on the same structures for 1099 steps of smaller fragments without spin. Its barriers differed from our DFT code's by a mean 0.004 eV (0.6% of their mean size), and by at most 0.03."], "outcome": "The top is a saddle that was converged on DFT's forces, with a negative curvature along its mode. DFT relaxations from its two sides gave the structures before and after it. Those could stop at 0.05 eV/Å, so either may be a shelf and no true minimum.", "top_above_the_reactants_eV": {"rev-vdW-DF2": 0.08, "r²SCAN+rVV10": 0.09, "optB88-vdW": 0.1, "RPBE": 0.09, "range": "0.02 eV, of values near zero (0.02 eV without RPBE)"}, "reaction_energy_eV": {"rev-vdW-DF2": -0.84, "r²SCAN+rVV10": -0.91, "optB88-vdW": -0.87, "RPBE": -0.86, "range": "0.07 eV, 8% of their mean size (0.07 eV without RPBE)", "signs": "agree"}, "rates": {"about": "By transition-state theory, at kT/h over the highest in free energy of the top and the two sides, with no tunnelling, diffusion or count of equivalent paths. Where two fragments meet, a constant is per site, and is to be multiplied by both coverages. The adsorbate's atoms vibrate harmonically on a rigid slab, with imaginary modes and those under 50 cm⁻¹ raised to that, which understates the entropy of what is loosely bound.", "°C": [200, 300, 400], "forward": {"rev-vdW-DF2_zero_point_change_to_the_top_eV": -0.1, "rev-vdW-DF2_prefactor_over_the_top_at_300_°C_per_s": "7.5e+12", "log10_rate_constant_per_s": {"rev-vdW-DF2": [13.0, 13.0, 13.0], "r²SCAN+rVV10": [12.9, 12.9, 13.0], "optB88-vdW": [12.7, 12.8, 12.9], "RPBE": [12.9, 12.9, 13.0], "range": [0.3, 0.2, 0.1], "range_without_RPBE": [0.3, 0.2, 0.1]}}, "backward": {"rev-vdW-DF2_zero_point_change_to_the_top_eV": 0.0, "rev-vdW-DF2_prefactor_over_the_top_at_300_°C_per_s": "5.0e+12", "log10_rate_constant_per_s": {"rev-vdW-DF2": [2.8, 4.6, 5.8], "r²SCAN+rVV10": [2.0, 3.9, 5.2], "optB88-vdW": [2.4, 4.2, 5.5], "RPBE": [2.6, 4.4, 5.6], "range": [0.8, 0.7, 0.6], "range_without_RPBE": [0.8, 0.7, 0.6]}}}, "in_rev-vdW-DF2": {"apart": {"cyclo[CH2CHCHCHCHCH]*": "C to 2 W (×3); C to 1 W (×3); H to 1 W", "C6H6*": "C to 2 W (×2); C to 1 W (×3); C to 3 W", "H*": "H to 3 W"}, "along_the_path": {"before": {"eV_against_the_top_on_the_structures_mesh": -0.08, "parting_C7–H9_Å": 1.17, "bonded": "C to 1 W (×4); C to 2 W (×2); H to 1 W"}, "top": {"eV_against_the_top_on_the_structures_mesh": 0.0, "parting_C7–H9_Å": 1.42, "bonded": "C to 2 W (×3); C to 1 W (×3); H to 1 W"}, "after": {"eV_against_the_top_on_the_structures_mesh": -0.86, "parting_C7–H9_Å": 2.55, "bonded": "C to 2 W (×3); C to 1 W (×3); H to 3 W"}}, "at_the_top": {"bonds_to_the_slab_Å": {"C1–W(s)": [2.57, 2.68], "C3–W(s)": [2.21], "C5–W(s)": [2.43, 2.52], "C7–W(s)": [2.28], "H9–W(s)": [1.84], "C10–W(s)": [2.42, 2.56], "C12–W(s)": [2.18]}, "own_bonds_Å": {"C1–C3": 1.43, "C3–C5": 1.47, "C5–C7": 1.5, "C7–C10": 1.48, "C1–C12": 1.45, "C10–C12": 1.48}, "bader_charge_e": -1.14, "bader_charges_e": {"C1": -0.15, "C3": -0.2, "C5": -0.31, "C7": -0.14, "C10": -0.24, "C12": -0.22}, "work_function_eV": {"clean": 5.02, "with_it": 4.13}, "d_band_centre_of_the_bonded_atoms_when_clean_eV": 0.0, "largest_move_of_a_slab_atom_Å": 0.14, "wavenumbers_cm-1": "839i 99 152 162 222 289 306 501 517 539 558 634 667 718 745 810 847 877 884 909 920 995 1042 1069 1078 1100 1219 1229 1292 1301 1330 1379 1730 2773 2949 2972 3014 3063 3079", "structure_Å": "C1 0.00 0.00 2.29; H2 0.96 0.40 2.63; C3 -1.12 0.89 2.30; H4 -1.05 1.86 2.79; C5 -2.43 0.32 1.96; H6 -3.29 0.97 2.26; C7 -2.67 -1.13 2.30; H8 -3.27 -1.31 3.20; H9 -3.80 -1.55 1.56; C10 -1.49 -2.00 2.12; H11 -1.60 -3.02 2.52; C12 -0.13 -1.45 2.30; H13 0.59 -2.03 2.88; W(s) 0.07 -1.59 0.13; W(s) -0.88 1.04 0.11; W(s) -3.64 1.08 0.00; W(s) -2.72 -1.62 0.08"}}, "run_times": ["a search for a fragment's poses with the learned potential PET-MAD (77 atoms): 422 s on 16 vCPUs (AMD EPYC).", "a search for a step's saddles with the learned potential PET-MAD (77 atoms): 638 s on 16 vCPUs (AMD EPYC).", "rev-vdW-DF2 search for a saddle and its ends in our DFT code, with the learned potential PET-MAD choosing the steps (77 atoms): 1,393 s on 16 vCPUs (AMD EPYC).", "rev-vdW-DF2 relaxation of a slab in our DFT code (64 atoms): 78 s on 16 vCPUs (Intel Xeon).", "rev-vdW-DF2 single point on a slab in our DFT code, with a search for lower electronic states, 3 runs (64 to 77 atoms): 35 to 442 s each on 16 vCPUs (AMD EPYC).", "r²SCAN+rVV10 single point on a slab in our DFT code, with a search for lower electronic states, 2 runs (64 to 77 atoms): 196 to 322 s each on 16 vCPUs (Intel Xeon).", "optB88-vdW single point on a slab in our DFT code, with a search for lower electronic states, 2 runs (64 to 77 atoms): 75 to 78 s each on 16 vCPUs (AMD EPYC).", "RPBE single point on a slab in our DFT code, with a search for lower electronic states, 2 runs (64 to 77 atoms): 36 to 76 s each on 16 vCPUs (AMD EPYC).", "searches for saddles and their ends with a learned potential, and not DFT (77 atoms): 14 s on one shared H100.", "rev-vdW-DF2 force constants of an adsorbate by finite differences in our DFT code, 3 runs (77 atoms): 786 to 1,846 s each on 16 vCPUs (AMD EPYC, Intel Xeon)."]}